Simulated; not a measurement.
{"formula": "Na2PSeS2", "space_group": "C2/m", "property": "orbital make-up of the electronic states", "method": {"name": "r²SCAN, with Löwdin's projections of the states", "program": "our DFT code", "known_error": "In our tests on 61 crystals, our DFT code and VASP agreed within 0.05 eV on a centre and 1 point on a share nine times in ten, but another choice of orbitals often changes a share by 10 to 60% of itself, and typically moves a centre by 0.1 eV, or by 0.3 for an early metal's d and 0.7 for a metal's p."}, "notes": ["Our DFT code projects the states on free atoms' orbitals, made orthogonal by Löwdin's method, and our own script averages over energy, so counts and shares are approximate.", "A shell's centre is the mean energy of the middle 80% of its filled states, over all its element's atoms, and its marks are the means around their 10% and 90% points. Its count includes its share of the bonds, so a formally empty shell has one too.", "Energies are from the valence-band top, and states are counted down to −17 eV. A shell may have gaps between its marks, so its centre is a mean and needn't be a level. Weight in a distant band can pull a mark far out, and the centre too.", "The shares of the highest filled and the lowest empty state are means over any states that are degenerate with them. Those within 0.3 eV can differ, since a flatter band nearby can outweigh that state.", "These states are calculated without spin–orbit coupling, which would split Se 4p.", "The remaining notes are on the crystal's structure and ground state.", "The gap in r²SCAN is typically 20 to 30% too narrow, by our tests."], "caution": "Some of these results are doubtful; see the notes after them.", "structure": {"cell": {"a": 6.891, "b": 11.255, "c": 7.554, "beta": 105.17}, "sites": [["Na", "4g", 0, 0.1651, 0], ["Na", "4h", 0, 0.3048, 0.5], ["P", "4i", 0.4468, 0, 0.8432], ["Se", "4i", 0.2808, 0, 0.2553], ["S", "8j", 0.2155, 0.3487, 0.2259]], "relaxed_in": "r²SCAN", "starting_structure": "a calculated one, made by putting other elements into a structure from the Materials Project or the Crystallography Open Database and relaxing it with the learned potential PET-OMat"}, "values": {"filled_shells": {"P 3p": {"electrons_per_atom": 2.9, "centre_eV": null, "lower_mark_eV": null, "upper_mark_eV": -2.9}, "Se 4p": {"electrons_per_atom": 4.7, "centre_eV": -1.48, "lower_mark_eV": -4.7, "upper_mark_eV": -0.3}, "S 3p": {"electrons_per_atom": 4.8, "centre_eV": -2.03, "lower_mark_eV": -5.3, "upper_mark_eV": -0.5}}, "shares_within_0.3_eV_of_the_valence_band_top_percent": {"Se 4p": 51, "S 3p": 47, "P 3p": 1, "the rest": 2}, "shares_within_0.3_eV_of_the_conduction_band_bottom_percent": {"S 3p": 22, "Se 4p": 13, "P 3p": 11, "the rest": 54}, "shares_of_the_highest_filled_state_percent": {"S 3p": 63, "Se 4p": 37, "the rest": 1}, "shares_of_the_lowest_empty_state_percent": {"S 3p": 17, "P 3p": 13, "Se 4p": 7, "the rest": 62}}, "ground_state": {"method": "r²SCAN", "program": "our DFT code", "energy_above_hull_meV_per_atom": 0, "magnetic_order": "none"}, "notes_on_the_results": {"notes": ["Part of P 3p lies far down, among the s bands, which pull its lower mark down to −12.5 eV, and can pull its centre too, which comes out at −6.60 eV, so neither is given as a value.", "The rest of the states lies in shells that aren't named, such as most elements' outer s, or in no orbital, as between the atoms. At the conduction-band bottom it is so large that the named shells are a poor description. Most metals' empty p shells aren't projected on, so their neighbours' counts and shares take in part of that weight."]}, "run_times": {"this_property": ["Our DFT code, r²SCAN single point with density of states (12 atoms, 100 k-points, 800-point k-mesh for the density of states): 15 s on 16 vCPUs (AMD EPYC)."]}}